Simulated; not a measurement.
{"formula": "La3Pt4Ge4", "space_group": "Immm", "property": "relaxed structure and formation energy", "method": {"name": "r²SCAN", "program": "our DFT code", "known_error": "On alloys and other crystals with few anions or none in our tests, it missed measured formation enthalpies by 0.05 eV per atom and volumes by 1.5% on average. Its competing phases and elements may have used any of our builds. Put on one zero, their energies agreed within 0.13 meV per atom in nine of ten, but about one magnetic run in fifty ended in another state."}, "notes": ["A learned potential took the relaxation's first steps, and DFT finished it. No distortion of lower symmetry was looked for, except any that an order of spins or orbitals brings, so the crystal may be unstable against one.", "The values with spin–orbit coupling rest on a further run, with no atom moved. All the others leave it out. In our tests on six compounds, our DFT code and VASP differed by 0.01 eV per atom on average in the coupling's effect on the formation energy.", "The hull is built from a list of measured and predicted phases of these elements, in the same method. Most of those were relaxed by a learned potential and then loosely by DFT, which in a few left the potential's cell as it was.", "In our tests the cohesive energies of 22 transition metals missed by 0.4 eV per atom on average, and a compound carries its elements' errors in proportion.", "The states at the Fermi level are averaged over about 0.1 eV.", "A label such as La1 counts that element's sites, in the structure's order.", "The formation energy is relative to double hcp La, fcc Pt and diamond Ge.", "Our list of phases has no other structure of this formula, so none was compared."], "structure": {"cell": {"a": 4.301, "b": 4.371, "c": 25.036}, "sites": [["La", "2a", 0, 0, 0], ["La", "4j", 0.5, 0, 0.3525], ["Pt", "4i", 0, 0, 0.247], ["Pt", "4j", 0.5, 0, 0.0972], ["Ge", "4i", 0, 0, 0.4496], ["Ge", "4j", 0.5, 0, 0.1963]], "relaxed_in": "r²SCAN", "before_relaxation": {"source": "a calculated one from the Open Quantum Materials Database", "space_group": "Immm", "cell": {"a": 4.261, "b": 4.407, "c": 25.246}, "sites": [["La", "2a", 0, 0, 0], ["La", "4j", 0.5, 0, 0.3523], ["Pt", "4i", 0, 0, 0.2494], ["Pt", "4j", 0.5, 0, 0.0969], ["Ge", "4i", 0, 0, 0.4499], ["Ge", "4j", 0.5, 0, 0.1958]]}}, "values": {"formation_energy_eV_per_atom": -1.105, "energy_above_hull_meV_per_atom": 28, "cohesive_energy_eV_per_atom": 5.65, "band_gap_eV": 0.0, "states_at_fermi_level_per_eV_per_atom": 0.6, "unenhanced_sommerfeld_coefficient_mJ_per_K2_per_mol_of_atoms": 1.41, "density_g_per_cm3": 10.5, "volume_Å3_per_atom": 21.39, "magnetic_order": "none", "formation_energy_with_spin_orbit_eV_per_atom": -1.09, "band_gap_with_spin_orbit_eV": 0.0, "states_at_fermi_level_with_spin_orbit_per_eV_per_atom": 0.59, "dimensions_of_bonding": 3, "is_polar": false, "nearest_neighbours_Å": {"Pt–Ge": 2.48, "La–Ge": 3.25, "La–Pt": 3.25}, "neighbours": {"La1": "4 Pt at 3.25 Å and 8 Ge at 3.32 Å", "La2": "6 Ge (2 at 3.25 and 4 at 3.30 Å) and 8 Pt (6 at 3.31 and 2 at 3.41 Å) [1 more Ge at 3.91 Å]", "Pt1": "4 Ge (2 at 2.50 and 2 at 2.61 Å), 4 Pt at 3.07 Å and 4 La (2 at 3.31 and 2 at 3.41 Å)", "Pt2": "3 Ge at 2.48 Å and 6 La (2 at 3.25 and 4 at 3.31 Å)", "Ge1": "2 Pt at 2.48 Å, 1 Ge at 2.52 Å and 6 La (2 at 3.25 and 4 at 3.32 Å)", "Ge2": "5 Pt (1 at 2.48, 2 at 2.50 and 2 at 2.61 Å) and 4 La at 3.30 Å [1 more La at 3.91 Å]"}, "lowest_mixture_of_other_formulas": [{"formula": "LaPtGe", "space_group": "I4_1md", "share_of_atoms": 0.545, "formation_energy_eV_per_atom": -1.206, "structure_is_from": "the Materials Project"}, {"formula": "LaPt2Ge2", "space_group": "P2_1/c", "share_of_atoms": 0.455, "formation_energy_eV_per_atom": -1.045, "structure_is_from": "the Materials Project"}], "energy_above_that_mixture_meV_per_atom": 28}, "notes_on_the_results": {"notes": ["The relaxed crystal is itself among the listed phases, one built by analogy with a form of La₃Pd₄Ge₄.", "No lower state came from starting with parallel or opposed spins."]}, "run_times": {"relaxation_and_ground_state": ["The learned potential PET-MAD, first guess at the structure, which DFT may not use (11 atoms): 13 s on 4 vCPUs (AMD EPYC).", "Our DFT code, r²SCAN single point, 8 runs (11 atoms): from 12 s (128 k-points, light settings) to 34 s (128 k-points, spin-polarised, light settings) on 4 vCPUs (AMD EPYC), summing to 3.1 min.", "Our DFT code, r²SCAN single point, 4 runs (22 atoms, spin-polarised, light settings): from 19 s (64 k-points) to 31 s (100 k-points) on 16 vCPUs (AMD EPYC), summing to 96 s.", "Our DFT code, r²SCAN relaxation (11 atoms, 200 k-points, 6 steps): 18 s on 16 vCPUs (AMD EPYC).", "Our DFT code, r²SCAN single point with band energies (11 atoms, 200 k-points, bands at 171 k-points): 18 s on 16 vCPUs (AMD EPYC).", "Our DFT code, r²SCAN single point with density of states (11 atoms, 147 k-points, 1,176-point k-mesh for the density of states): 13 s on 16 vCPUs (AMD EPYC).", "Our DFT code, r²SCAN+SOC single point with density of states (11 atoms, 147 k-points, 1,176-point k-mesh for the density of states): 51 s on 16 vCPUs (AMD EPYC).", "Together these used 65 vCPU-minutes."]}}